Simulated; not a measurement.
{"series": "The residual resistivity of amorphous Co–W", "what_changes": "the share of W", "about": "These values are gathered from the members' own records, and the series may have further members that aren't given here. A pair of members is compared in the methods that have both. The methods disagree on it if two put it in opposite orders, each by more than any stated margin, and it's otherwise too close to tell if one is within that margin. Signs are counted likewise. A percentage is null where the mean size is within the margin. Agreement between methods doesn't show that they're right.", "quantities": [{"quantity": "the residual resistivity, in µΩ·cm", "methods_and_checks": ["The Kubo–Greenwood formula on plane-wave DFT in VASP, with our own extrapolation from an added scattering rate η to none, in three glasses of about 140 atoms that a learned potential quenched, with their atoms at rest after relaxations by a learned potential and then PBEsol. The cells' scatter leaves a value unsure by several per cent or more, in all the methods alike, so close members' order is unsure. We haven't tested the size of the glass's cell, or the speed of its quench. This method missed its lab check on glasses. r²SCAN (or PBEsol, for one with moments) was off by a factor of 1.5 on average, where our limit for passing is 1.35, against the measured resistivities of 14 amorphous alloys of transition metals with Si, Al or N. It was too low for 12 of them, and sevenfold too low for the richest in Si. It also put two of Ti with Si in the wrong order, among three pairs that differ only in composition. All were of two elements, only one had N, and none had Cu, Ru, Rh, Ir, B, C, O or two transition metals."], "members": [{"member": "35.0 at.% W", "note": "Its moments began parallel, and its electrons' spins never flip. Unaligned moments or spin–orbit coupling could raise the value. r²SCAN tends to overestimate metals' moments. A relaxation stopped early, with forces of up to 0.10 eV/Å and pressures of up to 0.6 GPa.", "PBEsol": 123.0, "r²SCAN": 147.0, "LDA": 117.0}, {"member": "50.0 at.% W", "note": "Its moments began parallel, and its electrons' spins never flip. Unaligned moments or spin–orbit coupling could raise the value. r²SCAN tends to overestimate metals' moments.", "PBEsol": 123.0, "r²SCAN": 139.0, "LDA": 121.0}, {"member": "65.0 at.% W", "note": "Its moments began parallel, and its electrons' spins never flip. Unaligned moments or spin–orbit coupling could raise the value. r²SCAN tends to overestimate metals' moments. A relaxation stopped early, with forces of up to 0.11 eV/Å and pressures of up to 0.5 GPa.", "PBEsol": 122.0, "r²SCAN": 135.0, "LDA": 119.0}], "agreement": {"margin": 10.0, "all methods": {"on_each_member's_sign": {"agree": 3, "disagree": 0}, "on_each_pair's_order": {"agree": 0, "disagree": 0, "too_close_to_tell": 3}}, "r²SCAN against PBEsol": {"on_each_member's_sign": {"agree": 3, "disagree": 0}, "on_each_pair's_order": {"agree": 0, "disagree": 0, "too_close_to_tell": 3}, "mean_difference": 17.7, "mean_absolute_difference_as_percent_of_the_mean_size": 14.4, "mean_absolute_difference_in_changes_between_members_as_percent_of_their_mean_size": null}, "LDA against PBEsol": {"on_each_member's_sign": {"agree": 3, "disagree": 0}, "on_each_pair's_order": {"agree": 0, "disagree": 0, "too_close_to_tell": 3}, "mean_difference": -3.67, "mean_absolute_difference_as_percent_of_the_mean_size": 3.0, "mean_absolute_difference_in_changes_between_members_as_percent_of_their_mean_size": null}}}]}